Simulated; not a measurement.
{"formula": "SrCa2BiN", "space_group": "P4/mmm", "property": "infrared spectrum", "method": {"name": "r²SCAN+rVV10, from the harmonic vibrations at Γ and the Born charges, with the response to a field in r²SCAN", "program": "dft", "known_error": "In our tests of r²SCAN on 200 measured infrared and Raman lines of 41 crystals, half of the frequencies were within 1.6% and nine in ten within 7%, soft ones worst, but no intensity was compared with a measurement."}, "notes": ["By symmetry, the optical modes are 3A2u + 4Eu, seen in infrared spectra alone; and B2u, seen in neither.", "Only a few kinds of bond are examined in naming a mode's motion, so it may also stretch others.", "The lines are at their harmonic, transverse frequencies. Stability away from Γ wasn't calculated. Intensities are areas, averaged over directions and for a mole of the formula as it's written. A relative one has the largest as 100, and is null where symmetry forbids the line. Brackets give the direction of the field that is absorbed. Only the main shares of the kinetic energy are given.", "The remaining notes are on the crystal's structure and ground state.", "The ground state's two gaps alone don't show whether spin–orbit coupling has inverted the bands.", "Without spin–orbit coupling, the gap in r²SCAN+rVV10 of a compound of Pb, Bi or Po can be far wider than the real one, as it is in PbTe and Bi₂Te₃.", "With spin–orbit coupling a gap in r²SCAN+rVV10 is usually too narrow, unless the bands are inverted, so it needn't be nearer the real one than the gap without."], "caution": "Some of these results are doubtful; see the notes after them.", "structure": {"cell": {"a": 4.905, "c": 5.155}, "sites": [["Sr", "1a", 0, 0, 0], ["Ca", "2e", 0, 0.5, 0.5], ["Bi", "1c", 0.5, 0.5, 0], ["N", "1b", 0, 0, 0.5]], "relaxed_in": "r²SCAN+rVV10", "starting_structure": "a calculated one from the Alexandria database"}, "values": {"infrared_active_lines": 7, "strongest_line_cm-1": 270, "its_intensity_km_per_mol": 2965, "total_intensity_km_per_mol": 5139, "highest_polar_longitudinal_frequency_cm-1": 407, "lines": [{"frequency_cm-1": 74, "symmetry": "A2u (∥ c)", "relative_intensity": 6, "raman_active": false, "kinetic_energy": "Bi 46%, Sr 28%, Ca 25%"}, {"frequency_cm-1": 97, "symmetry": "Eu (⊥ c)", "relative_intensity": 9, "raman_active": false, "kinetic_energy": "Ca 46%, Bi 42%"}, {"frequency_cm-1": 119, "symmetry": "Eu (⊥ c)", "relative_intensity": 0, "raman_active": false, "kinetic_energy": "Sr 61%, Ca 34%"}, {"frequency_cm-1": 132, "symmetry": "B2u", "relative_intensity": null, "raman_active": false, "kinetic_energy": "Ca 100%"}, {"frequency_cm-1": 198, "symmetry": "A2u (∥ c)", "relative_intensity": 2, "raman_active": false, "kinetic_energy": "Ca 52%, Sr 48%"}, {"frequency_cm-1": 227, "symmetry": "Eu (⊥ c)", "relative_intensity": 2, "raman_active": false, "kinetic_energy": "Ca 93%"}, {"frequency_cm-1": 270, "symmetry": "Eu (⊥ c)", "relative_intensity": 100, "raman_active": false, "kinetic_energy": "N 92%", "motion": "stretches Ca–N"}, {"frequency_cm-1": 319, "symmetry": "A2u (∥ c)", "relative_intensity": 53, "raman_active": false, "kinetic_energy": "N 95%", "motion": "stretches Sr–N"}]}, "ground_state": {"method": "r²SCAN+rVV10", "program": "dft", "energy_above_hull_meV_per_atom": 20, "magnetic_order": "none"}, "notes_on_the_results": {"notes": ["The Born charges, as means over directions and each element's atoms, are 2.31 for Sr, 2.53 for Ca, −3.07 for Bi and −4.31 for N.", "Spin–orbit coupling more than halves the gap in r²SCAN+rVV10, so these values, which leave it out, may be far off."]}, "run_times": {"this_property": ["r²SCAN+rVV10 finite-difference Γ-point phonons with their ground state (5 atoms, 320 k-points): 28 s on 16 vCPUs (AMD EPYC).", "r²SCAN DFPT permittivity and Born charges with their ground state (5 atoms, 320 k-points, 3,211-point k-mesh for the density and further k-points of its own for the field's response): 25 s on 16 vCPUs (AMD EPYC).", "Together these used 14 vCPU-minutes."]}}